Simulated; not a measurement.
{"material": "amorphous Ge₂₅As₁₄Se₅₅Te₆", "nominal_atomic_percent": {"As": 14.0, "Ge": 25.0, "Se": 55.0, "Te": 6.0}, "how_its_cells_were_made": "A learned potential (a NEP) cooled 6 melts of about 100 atoms (starting temperature 1200 K) at 0.7 K/ps, under 0.3 GPa, and another, PET-MAD, annealed them. VASP, in r²SCAN+rVV10 without spin, then relaxed each glass's atoms and volume at 0 K. The melts were cooled under a load, which was chosen to bring six trial glasses near their measured densities. So fast a quench leaves more disorder than a real glass has, and the composition may really crystallise or unmix.", "cell": "Number 6 of 6. One cell's values scatter about the glass's.", "atoms_in_the_cell": {"As": 14, "Ge": 25, "Se": 55, "Te": 6}, "structure": {"method": "A learned potential's quench, last relaxed in r²SCAN+rVV10 by our DFT code.", "cubic_cell_side_angstrom": 14.457, "positions_angstrom": {"As": [[11.21, 1.15, 8.49], [14.23, 5.72, 0.75], [4.29, 8.01, 0.38], [9.75, 3.38, 0.91], [5.16, 5.79, 8.1], [13.5, 1.6, 12.28], [0.35, 8.91, 4.61], [11.57, 11.76, 1.02], [9.11, 8.35, 4.1], [6.27, 1.68, 10.51], [3.1, 0.88, 12.28], [1.87, 11.18, 7.91], [3.98, 2.38, 7.28], [6.58, 14.41, 8.71]], "Ge": [[13.7, 5.06, 9.35], [10.67, 12.84, 10.62], [8.98, 6.19, 5.38], [1.58, 6.31, 2.32], [13.69, 1.68, 8.01], [5.87, 11.48, 13.71], [3.25, 13.49, 1.15], [14.36, 12.88, 2.68], [12.11, 3.03, 0.35], [3.43, 13.78, 3.64], [11.95, 11.42, 13.01], [8.54, 0.71, 2.73], [0.43, 0.43, 5.15], [10.35, 1.98, 10.92], [7.58, 5.76, 2.34], [3.98, 12.43, 10.46], [4.15, 6.43, 11.54], [12.38, 7.77, 11.33], [11.61, 3.93, 6.65], [6.47, 14.45, 4.88], [13.29, 8.43, 7.93], [7.5, 8.48, 7.54], [4.32, 5.5, 0.45], [11.76, 8.25, 0.02], [5.91, 9.2, 10.92]], "Se": [[1.5, 12.49, 4.45], [10.17, 2.05, 6.53], [6.26, 1.46, 3.04], [11.24, 5.51, 4.98], [4.39, 0.68, 14.36], [13.39, 9.37, 12.97], [9.86, 5.68, 1.62], [12.92, 13.0, 11.54], [7.14, 8.06, 2.68], [1.24, 2.09, 13.22], [3.68, 4.51, 12.85], [7.81, 9.86, 9.38], [14.28, 6.3, 7.44], [13.64, 3.77, 2.01], [6.53, 4.65, 0.55], [0.42, 3.02, 9.64], [4.02, 4.52, 6.3], [0.44, 14.2, 7.64], [10.17, 9.82, 0.84], [4.52, 3.08, 9.59], [6.02, 12.71, 11.63], [2.44, 8.45, 1.85], [9.11, 14.38, 11.43], [3.53, 10.29, 9.55], [5.05, 12.59, 4.92], [6.42, 1.53, 6.84], [7.41, 4.68, 4.46], [8.82, 14.05, 0.64], [11.42, 4.5, 9.02], [4.24, 13.83, 8.54], [3.19, 4.59, 2.31], [13.55, 10.76, 1.92], [10.27, 2.28, 2.99], [8.7, 13.7, 4.62], [6.42, 6.74, 11.02], [6.86, 9.42, 13.22], [2.1, 13.22, 11.71], [14.36, 6.5, 11.16], [3.19, 1.51, 4.28], [3.66, 11.32, 0.18], [11.3, 8.28, 9.31], [12.83, 3.88, 12.72], [8.74, 6.44, 7.7], [0.94, 14.03, 0.89], [13.75, 3.06, 6.04], [3.14, 8.22, 12.75], [12.75, 14.11, 3.79], [12.7, 9.16, 5.74], [0.76, 6.49, 4.53], [5.36, 7.83, 6.77], [12.26, 0.74, 14.23], [8.44, 9.84, 5.81], [10.0, 10.86, 11.78], [12.88, 7.38, 1.88], [10.78, 6.84, 12.83]], "Te": [[10.93, 13.05, 8.04], [8.23, 3.34, 10.05], [2.88, 6.41, 9.31], [14.19, 10.45, 9.23], [7.14, 12.28, 1.39], [2.3, 9.09, 6.37]]}}, "density": {"method": "The volume that VASP's r²SCAN+rVV10 gave after the learned potential's quench.", "known_error": "It was about 4% under the measured density in 32 chalcogenide glasses and films.", "g_per_cm3": 4.38}, "thermal_conductivity": {"method": "Calculated by the harmonic theory of Allen and Feldman, in r²SCAN+rVV10 without spin, by our plane-wave PAW DFT code. That relaxed the cell's atoms again at its volume, to 0.003 eV/Å, and found its force constants by perturbation theory, at 300 eV and Γ. They were interpolated to 4×4×4 wavevectors, with the long-ranged forces of the Born charges. A mode's diffusivity sums its couplings to the others by the heat flux, and we gave that sum's delta function a Gaussian's standard deviation of 0.39 meV, which is four spacings of the lower half of the modes. The modes have Bose–Einstein statistics, and the structure is frozen at every temperature. Anharmonicity, the long free paths of sound waves, any electrons' heat and a film's interfaces are left out.", "known_error": "It usually reads low, and it failed its check on changes. For about 35 chalcogenide glasses and films at room temperature, it gave a median of about 0.75 of the measured value, and 0.6 to 1.15 for eight in ten. Most bulk selenides read about 0.7, as did Ge₂Sb₂Te₅, the best-measured film, while one laboratory's films and two Te-rich glasses mostly read high. It followed the changes among bulk Ge–Ga–Se glasses, but among like tellurides it did worse than assuming none. Other temperatures are unchecked, and many such glasses soften or crystallise below 600 K.", "at_300_k_w_per_m_k": 0.147, "along_x_y_and_z_at_300_k_w_per_m_k": [0.136, 0.137, 0.167], "by_temperature_w_per_m_k": {"100 K": 0.131, "150 K": 0.139, "200 K": 0.143, "250 K": 0.145, "300 K": 0.147, "400 K": 0.148, "500 K": 0.148, "600 K": 0.149}}, "dielectric_response": {"method": "Perturbation theory in r²SCAN+rVV10 by our DFT code, on one shifted k-point, with the ions' part from the harmonic modes at Γ. One soft mode can dominate that part in a cell.", "known_error": "These weren't checked against measurements, and defect levels in a quenched cell's gap can inflate them. In 99 chalcogenide cells the electronic constant was a median 6% above that of a method in VASP, and the static one 9%.", "electronic_dielectric_constant": 7.65, "static_dielectric_constant": 10.7, "mean_born_charges_e": {"As": 1.33, "Ge": 2.3, "Se": -1.31, "Te": -0.63}}, "run_times": ["r²SCAN+rVV10 relaxation, perturbation theory with a field and Allen–Feldman sums in our DFT code (100 atoms): 1,078 s on 16 vCPUs (AMD EPYC)."]}